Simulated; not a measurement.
{"formula": "SrF2", "space_group": "Fm-3m", "property": "sound speeds, the Debye temperature, and rough estimates of the thermal conductivity", "method": {"name": "Christoffel's equation for sound, starting from the crystal as relaxed in r²SCAN+rVV10", "program": "dft", "run_in": "r²SCAN+rVV10", "by_quantity": ["Debye temperature, longitudinal speed of sound, transverse speed of sound: r²SCAN+rVV10, from the elastic constants"], "in_general": "The elastic constants, from strained cells in the ground state's own method, give the speeds and the Debye temperature. Cahill's model gives the conductivity of a glass, and Slack's formula a rough one for the crystal, with no scattering calculated and the anharmonicity guessed from Poisson's ratio. In our test on 51 measured crystals, with r²SCAN's elastic constants, Slack's was typically off by a factor of 2.6, either way. The ground state's own program gives the stresses. Our own scripts fit the elastic constants to them, and apply the published formulas."}, "values": {"longitudinal_sound_speed_of_a_polycrystal_in_km/s": 5.37, "shear_sound_speed_of_a_polycrystal_in_km/s": 2.88, "Debye_mean_of_the_sound_speeds_in_km/s": 3.21, "highest_sound_speed_in_any_direction_in_km/s": 5.48, "lowest_sound_speed_in_any_direction_in_km/s": 2.79, "acoustic_impedance_of_a_polycrystal_in_MRayl": 23.4, "Debye_temperature_from_the_elastic_constants_in_K": 380, "least_lattice_thermal_conductivity_at_300_K_by_Cahill's_model_in_W/(m_K)": 0.87, "lattice_thermal_conductivity_at_300_K_by_Slack's_formula_in_W/(m_K)": 9.3}, "structure": {"cell": {"a": 5.765}, "sites": [["Sr", "4a", 0, 0, 0], ["F", "8c", 0.25, 0.25, 0.25]], "relaxed_in": "r²SCAN+rVV10", "starting_structure": "a measured one from the Crystallography Open Database"}, "notes_on_the_results": {"notes": ["Sound, from the elastic constants by the DFT code's r²SCAN+rVV10: in a polycrystal 5.37 km/s lengthwise and 2.88 in shear, from a bulk modulus of 77.5 GPa, a shear modulus of 36.1 GPa and a density of 4.36 g/cm³. Its acoustic impedance is 23.4 MRayl.", "The three waves' speeds in km/s are 5.48, 2.79 and 2.79 along a. Over all directions they range from 2.79 to 5.48.", "Debye temperature: 380 K, from a mean speed of 3.21 km/s, which is over the single crystal's directions and weights the slowest waves most.", "Cahill's model gives 0.87 W/(m K) at 300 K for the conductivity that its lattice would have as a glass, which is roughly the least that it could have.", "Slack's formula gives 9.3 W/(m K) at 300 K, for 3 atoms in the primitive cell and a Grüneisen parameter of 1.76, which is only guessed from Poisson's ratio, 0.30. No scattering of phonons was calculated."]}, "run_times": {"this_calculation": ["r²SCAN+rVV10 relaxation in a fixed cell for the elastic constants, 2 runs (3 atoms, 7×7×7 k-mesh, 3 steps): 7 to 10 s each on 4 vCPUs (Intel Xeon)."]}}